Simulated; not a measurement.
{"series": "Al0.67Sc0.33N with 3n Zn on cation sites and n anion vacancies, in a cell of 48 formula units, stress-free", "what_changes": "the number n", "about": "These values are gathered from the members' own records, and the series may have further members that aren't given here. A pair of members is compared in the methods that have both. The methods disagree on it if two put it in opposite orders, each by more than any stated margin, and it's otherwise too close to tell if one is within that margin. Signs are counted likewise. A percentage is null where the mean size is within the margin. Agreement between methods doesn't show that they're right.", "quantities": [{"quantity": "the rock salt phase's energy over the wurtzite phase's, in meV per formula unit", "methods_and_checks": ["DFT, from structures that the learned potential PET-MAD proposed. Each semilocal functional has its own relaxations, and any other method is a single point on those of r²SCAN+rVV10. Rock salt's cations are always quasi-random. The nearest checks against measurements follow, for r²SCAN+rVV10. The dopant's share past which rock salt is lower than wurtzite, against where it first appears in films: 33% off on 4 values (mark 25%). This missed our marks. It's 49% against 35 to 40% in AlScN, 37% against 58% in ZnMgO, and 19% against 30% in AlCrN."], "members": [{"member": "n = 0 (Al32Sc16N48)", "r²SCAN+rVV10": 101.9, "r²SCAN": 147.4, "PBEsol": 26.4, "LDA": 3.3, "HSE06": 109.0}, {"member": "n = 1 (Al29Sc16Zn3N47)", "r²SCAN+rVV10": 98.3, "r²SCAN": 143.6, "PBEsol": 31.9, "LDA": 8.8, "HSE06": 111.5}, {"member": "n = 2 (Al26Sc16Zn6N46)", "r²SCAN+rVV10": 72.4, "r²SCAN": 116.8, "PBEsol": 17.5, "LDA": -4.7, "HSE06": 91.2}, {"member": "n = 3 (Al23Sc16Zn9N45)", "r²SCAN+rVV10": 45.6, "r²SCAN": 91.4, "PBEsol": 1.9, "LDA": -20.1, "HSE06": 73.3}], "agreement": {"margin": 2.0, "all methods": {"on_each_member's_sign": {"agree": 2, "disagree": 2}, "on_each_pair's_order": {"agree": 5, "disagree": 1}}, "r²SCAN against r²SCAN+rVV10": {"on_each_member's_sign": {"agree": 4, "disagree": 0}, "on_each_pair's_order": {"agree": 6, "disagree": 0}, "mean_difference": 45.2, "mean_absolute_difference_as_percent_of_the_mean_size": 56.9, "mean_absolute_difference_in_changes_between_members_as_percent_of_their_mean_size": 2.3}, "PBEsol against r²SCAN+rVV10": {"on_each_member's_sign": {"agree": 3, "disagree": 0, "too_close_to_tell": 1}, "on_each_pair's_order": {"agree": 5, "disagree": 1}, "mean_difference": -60.1, "mean_absolute_difference_as_percent_of_the_mean_size": 75.6, "mean_absolute_difference_in_changes_between_members_as_percent_of_their_mean_size": 54.9}, "LDA against r²SCAN+rVV10": {"on_each_member's_sign": {"agree": 2, "disagree": 2}, "on_each_pair's_order": {"agree": 5, "disagree": 1}, "mean_difference": -82.7, "mean_absolute_difference_as_percent_of_the_mean_size": 104.0, "mean_absolute_difference_in_changes_between_members_as_percent_of_their_mean_size": 57.0}, "HSE06 against r²SCAN+rVV10": {"on_each_member's_sign": {"agree": 4, "disagree": 0}, "on_each_pair's_order": {"agree": 5, "disagree": 1}, "mean_difference": 16.7, "mean_absolute_difference_as_percent_of_the_mean_size": 21.0, "mean_absolute_difference_in_changes_between_members_as_percent_of_their_mean_size": 34.6}}}, {"quantity": "the wurtzite phase's gap, in eV", "methods_and_checks": ["DFT, from structures that the learned potential PET-MAD proposed. Each semilocal functional has its own relaxations, and any other method is a single point on those of r²SCAN+rVV10. The gap counts a defect's level. The nearest checks against measurements follow. The HSE06 gap, against AlScN, AlBN, AlYN and ZnMgO films: 12% off on 13 values (mark 10%); the changes are 39% off; 7 of 8 go the right way. This missed our marks."], "members": [{"member": "n = 0 (Al32Sc16N48)", "r²SCAN+rVV10": 3.7, "r²SCAN": 3.75, "PBEsol": 3.19, "LDA": 3.14, "HSE06": 4.58}, {"member": "n = 1 (Al29Sc16Zn3N47)", "r²SCAN+rVV10": 1.83, "r²SCAN": 1.89, "PBEsol": 1.58, "LDA": 1.59, "HSE06": 2.49}, {"member": "n = 2 (Al26Sc16Zn6N46)", "r²SCAN+rVV10": 1.29, "r²SCAN": 1.39, "PBEsol": 1.1, "LDA": 1.08, "HSE06": 1.99}, {"member": "n = 3 (Al23Sc16Zn9N45)", "r²SCAN+rVV10": 1.39, "r²SCAN": 1.49, "PBEsol": 1.23, "LDA": 1.2, "HSE06": 2.16}], "agreement": {"margin": 0.03, "all methods": {"on_each_member's_sign": {"agree": 4, "disagree": 0}, "on_each_pair's_order": {"agree": 6, "disagree": 0}}, "r²SCAN against r²SCAN+rVV10": {"on_each_member's_sign": {"agree": 4, "disagree": 0}, "on_each_pair's_order": {"agree": 6, "disagree": 0}, "mean_difference": 0.0775, "mean_absolute_difference_as_percent_of_the_mean_size": 3.8, "mean_absolute_difference_in_changes_between_members_as_percent_of_their_mean_size": 2.5}, "PBEsol against r²SCAN+rVV10": {"on_each_member's_sign": {"agree": 4, "disagree": 0}, "on_each_pair's_order": {"agree": 6, "disagree": 0}, "mean_difference": -0.278, "mean_absolute_difference_as_percent_of_the_mean_size": 13.5, "mean_absolute_difference_in_changes_between_members_as_percent_of_their_mean_size": 14.5}, "LDA against r²SCAN+rVV10": {"on_each_member's_sign": {"agree": 4, "disagree": 0}, "on_each_pair's_order": {"agree": 6, "disagree": 0}, "mean_difference": -0.3, "mean_absolute_difference_as_percent_of_the_mean_size": 14.6, "mean_absolute_difference_in_changes_between_members_as_percent_of_their_mean_size": 14.9}, "HSE06 against r²SCAN+rVV10": {"on_each_member's_sign": {"agree": 4, "disagree": 0}, "on_each_pair's_order": {"agree": 6, "disagree": 0}, "mean_difference": 0.753, "mean_absolute_difference_as_percent_of_the_mean_size": 36.7, "mean_absolute_difference_in_changes_between_members_as_percent_of_their_mean_size": 9.5}}}, {"quantity": "the barrier to uniform reversal by the layered hexagonal structure, in meV per formula unit", "methods_and_checks": ["DFT, from structures that the learned potential PET-MAD proposed. Each semilocal functional has its own relaxations, and any other method is a single point on those of r²SCAN+rVV10. A barrier is its top over the starting state, so it leaves out the larger climb from any lower structure on the way. Barriers have no measured values. The nearest checks against measurements follow, for r²SCAN+rVV10. The steepest slope of a uniform reversal's energy against its polarisation, in stress-free cells, against alloy films' coercive fields: 4.0 times as large on 9 values (mark 50%). This missed our marks. In clamped AlScN it's 6 times. Films switch by nuclei and moving walls. That slope's relative changes, against those of coercive fields: the changes are 39% off; 12 of 14 go the right way. This met our marks."], "members": [{"member": "n = 0 (Al32Sc16N48)", "r²SCAN+rVV10": 81.8, "r²SCAN": 91.2, "PBEsol": 52.7, "LDA": 46.0, "HSE06": 80.3}, {"member": "n = 1 (Al29Sc16Zn3N47)", "r²SCAN+rVV10": 90.6, "r²SCAN": 99.4, "PBEsol": 63.1, "LDA": 56.9, "HSE06": 90.7}, {"member": "n = 2 (Al26Sc16Zn6N46)", "r²SCAN+rVV10": 46.8, "r²SCAN": 55.9, "PBEsol": 32.1, "LDA": 26.4, "HSE06": 49.2}, {"member": "n = 3 (Al23Sc16Zn9N45)", "r²SCAN+rVV10": 40.9, "r²SCAN": 49.5, "PBEsol": 28.3, "LDA": 23.8, "HSE06": 44.7}], "agreement": {"margin": 2.0, "all methods": {"on_each_member's_sign": {"agree": 4, "disagree": 0}, "on_each_pair's_order": {"agree": 6, "disagree": 0}}, "r²SCAN against r²SCAN+rVV10": {"on_each_member's_sign": {"agree": 4, "disagree": 0}, "on_each_pair's_order": {"agree": 6, "disagree": 0}, "mean_difference": 8.98, "mean_absolute_difference_as_percent_of_the_mean_size": 13.8, "mean_absolute_difference_in_changes_between_members_as_percent_of_their_mean_size": 1.5}, "PBEsol against r²SCAN+rVV10": {"on_each_member's_sign": {"agree": 4, "disagree": 0}, "on_each_pair's_order": {"agree": 6, "disagree": 0}, "mean_difference": -21.0, "mean_absolute_difference_as_percent_of_the_mean_size": 32.3, "mean_absolute_difference_in_changes_between_members_as_percent_of_their_mean_size": 33.8}, "LDA against r²SCAN+rVV10": {"on_each_member's_sign": {"agree": 4, "disagree": 0}, "on_each_pair's_order": {"agree": 6, "disagree": 0}, "mean_difference": -26.7, "mean_absolute_difference_as_percent_of_the_mean_size": 41.1, "mean_absolute_difference_in_changes_between_members_as_percent_of_their_mean_size": 37.7}, "HSE06 against r²SCAN+rVV10": {"on_each_member's_sign": {"agree": 4, "disagree": 0}, "on_each_pair's_order": {"agree": 6, "disagree": 0}, "mean_difference": 1.2, "mean_absolute_difference_as_percent_of_the_mean_size": 3.0, "mean_absolute_difference_in_changes_between_members_as_percent_of_their_mean_size": 9.9}}}, {"quantity": "the barrier on the lowest free path found, in meV per formula unit", "methods_and_checks": ["DFT, from structures that the learned potential PET-MAD proposed. Each semilocal functional has its own relaxations, and any other method is a single point on those of r²SCAN+rVV10. A barrier is its top over the starting state, so it leaves out the larger climb from any lower structure on the way. On a free path the rows of atoms needn't reverse in step, so its barrier depends on the cell's size. The main method is r²SCAN+rVV10. The other methods have only the saddle that is highest in the main one. Barriers have no measured values. The nearest checks against measurements follow, for r²SCAN+rVV10. The steepest slope of a uniform reversal's energy against its polarisation, in stress-free cells, against alloy films' coercive fields: 4.0 times as large on 9 values (mark 50%). This missed our marks. In clamped AlScN it's 6 times. Films switch by nuclei and moving walls. That slope's relative changes, against those of coercive fields: the changes are 39% off; 12 of 14 go the right way. This met our marks."], "members": [{"member": "n = 0 (Al32Sc16N48)", "r²SCAN+rVV10": 60.0, "r²SCAN": 58.1, "PBEsol": 56.9, "HSE06": 56.9}, {"member": "n = 1 (Al29Sc16Zn3N47)", "r²SCAN+rVV10": 62.7, "r²SCAN": 59.9, "PBEsol": 59.4, "LDA": 60.1, "HSE06": 58.6}, {"member": "n = 2 (Al26Sc16Zn6N46)", "note": "Its own record lists a doubt. In PBEsol and LDA no saddle was found near the free path's top, so it has no value there.", "r²SCAN+rVV10": 34.4, "r²SCAN": 44.1, "HSE06": 36.8}, {"member": "n = 3 (Al23Sc16Zn9N45)", "r²SCAN+rVV10": 27.0, "r²SCAN": 35.1, "PBEsol": 18.3, "LDA": 14.6, "HSE06": 31.2}]}, {"quantity": "the polarisation that reverses by the layered hexagonal structure, in μC/cm²", "methods_and_checks": ["DFT, from structures that the learned potential PET-MAD proposed. Each semilocal functional has its own relaxations, and any other method is a single point on those of r²SCAN+rVV10. The nearest checks against measurements follow, for r²SCAN+rVV10. The polarisation, against the remanent one of AlScN, AlBN, AlYN, AlGdN, GaScN and ZnMgO films: 7% off on 15 values (mark 10%); the changes are 37% off; 6 of 6 go the right way. This met our marks."], "members": [{"member": "n = 0 (Al32Sc16N48)", "r²SCAN+rVV10": 110.5, "r²SCAN": 111.3, "PBEsol": 108.4, "LDA": 108.6}, {"member": "n = 1 (Al29Sc16Zn3N47)", "r²SCAN+rVV10": 106.2, "r²SCAN": 107.0, "PBEsol": 104.4, "LDA": 104.5}, {"member": "n = 2 (Al26Sc16Zn6N46)", "r²SCAN+rVV10": 86.6, "r²SCAN": 88.2, "PBEsol": 84.0, "LDA": 81.7}, {"member": "n = 3 (Al23Sc16Zn9N45)", "r²SCAN+rVV10": 80.3, "r²SCAN": 81.7, "PBEsol": 78.6, "LDA": 77.8}], "agreement": {"margin": 0.3, "all methods": {"on_each_member's_sign": {"agree": 4, "disagree": 0}, "on_each_pair's_order": {"agree": 6, "disagree": 0}}, "r²SCAN against r²SCAN+rVV10": {"on_each_member's_sign": {"agree": 4, "disagree": 0}, "on_each_pair's_order": {"agree": 6, "disagree": 0}, "mean_difference": 1.15, "mean_absolute_difference_as_percent_of_the_mean_size": 1.2, "mean_absolute_difference_in_changes_between_members_as_percent_of_their_mean_size": 2.7}, "PBEsol against r²SCAN+rVV10": {"on_each_member's_sign": {"agree": 4, "disagree": 0}, "on_each_pair's_order": {"agree": 6, "disagree": 0}, "mean_difference": -2.05, "mean_absolute_difference_as_percent_of_the_mean_size": 2.1, "mean_absolute_difference_in_changes_between_members_as_percent_of_their_mean_size": 2.7}, "LDA against r²SCAN+rVV10": {"on_each_member's_sign": {"agree": 4, "disagree": 0}, "on_each_pair's_order": {"agree": 6, "disagree": 0}, "mean_difference": -2.75, "mean_absolute_difference_as_percent_of_the_mean_size": 2.9, "mean_absolute_difference_in_changes_between_members_as_percent_of_their_mean_size": 9.3}}}]}